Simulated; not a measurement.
{"formula": "Cs6YS4", "space_group": "P6_3mc", "property": "relaxed structure and formation energy", "method": {"name": "r²SCAN+rVV10", "program": "dft"}, "notes": ["A learned potential took the relaxation's first steps, and DFT finished it. No distortion of lower symmetry was looked for, except any that an order of spins or orbitals brings, so the crystal may be unstable against one.", "In our tests the cohesive energies of 22 transition metals missed by 0.4 eV per atom on average, and a compound carries its elements' errors in proportion.", "A label such as Cs1 counts that element's sites, in the structure's order.", "The formation energy is relative to bcc Cs, hcp Y (ferromagnetic in r²SCAN+rVV10, unlike the real metal; the moments lower that metal by about 40 meV per Y atom) and orthorhombic S₈.", "r²SCAN+rVV10 can choose the wrong magnetic order, or give one to a crystal that really has none."], "values": {"formation_energy_eV_per_atom": -1.49, "cohesive_energy_eV_per_atom": 3.43, "band_gap_eV": 0.73, "gap_is_direct": false, "least_direct_gap_eV": 0.75, "density_g_per_cm3": 3.79, "volume_Å3_per_atom": 40.43, "magnetic_order": "antiferromagnetic", "kind_of_order_is_decided_in_this_method": true, "net_moment_μB_per_formula_unit": 0.0, "dimensions_of_bonding": 3, "is_polar": true, "nearest_neighbours_Å": {"Y–S": 2.6, "Cs–S": 3.5}, "neighbours": {"Cs1": "4 S (2 at 3.58, 1 at 3.61 and 1 at 3.85 Å) [CsS₄, with angles of 69, 99, 106 and 147°]", "Cs2": "6 S (5 at 3.50 to 3.75 and 1 at 4.23 Å), 2 Y at 3.90 and 4.25 Å and 6 Cs (2 at 4.18, 2 at 4.22 and 2 at 4.33 Å)", "Y": "4 S at 2.60 Å [YS₄ tetrahedron]", "S1": "1 Y at 2.60 Å and 9 Cs (3 at 3.50, 3 at 3.85 and 3 at 4.23 Å)", "S2": "1 Y at 2.60 Å and 7 Cs at 3.54 to 3.75 Å"}, "energy_above_hull_meV_per_atom": null}, "structure": {"cell": {"a": 11.114, "c": 8.314}, "sites": [["Cs", "6c", 0.1335, 0.8665, 0], ["Cs", "6c", 0.4681, 0.5319, 0.3004], ["Y", "2b", "1/3", "2/3", 0.7047], ["S", "2b", "1/3", "2/3", 0.0175], ["S", "6c", 0.2063, 0.7937, 0.5994]], "relaxed_in": "r²SCAN+rVV10", "before_relaxation": {"source": "a calculated one from the Alexandria database", "space_group": "P6_3mc", "cell": {"a": 11.38, "c": 8.509}, "sites": [["Cs", "6c", 0.1339, 0.8661, 0], ["Cs", "6c", 0.4653, 0.5347, 0.3139], ["Y", "2b", "1/3", "2/3", 0.7192], ["S", "2b", "1/3", "2/3", 0.0275], ["S", "6c", 0.2081, 0.7919, 0.6144]]}}, "notes_on_the_results": {"notes": ["The energy above the hull has no value, since the competing phases weren't searched for spins that no one atom holds, which could lower them too. Nor were the elements, so the formation energy may be too low.", "The spin density's absolute value adds up to 0.81 μB per formula unit, and the moments within atomic spheres, without their signs, to 0.04. Before it's relaxed, this state lies 14.1 meV per atom below the one without spin. DFT often gives a crystal a spread spin that the real one lacks, so that spin, and any gap that it opens, may not be real.", "The lowest ferromagnetic state lies 4.5 meV per atom above this one, with the full k-points and before either is relaxed.", "The band gap is indirect, from H to a point near k = (0.47, 0, 0.29). At their nearest, the two edges' k-points lie 0.25 Å⁻¹ apart. The least direct gap lies at a point near k = (0.49, 0.01, 0.38). Here k is in the reciprocal axes of the conventional cell.", "Another pattern of the spins is too close in energy to rank, so the pattern is in doubt, and with it the bands near the Fermi level."], "on_the_method": {"known_error": "On compounds with a large volume per atom in our tests, it missed measured formation enthalpies by 0.06 eV per atom and volumes by 1.7% on average. Its competing phases and elements may have used any of our builds. Put on one zero, their energies agreed within 0.13 meV per atom in nine of ten, but about one magnetic run in fifty ended in another state."}}, "run_times": {"relaxation_and_ground_state": ["The learned potential PET-MAD, first guess at the structure, which DFT may not use (22 atoms): 15 s on 4 vCPUs (AMD EPYC).", "r²SCAN+rVV10 single point (22 atoms, 12 k-points, spin-polarised): 97 s on 4 vCPUs (Intel Xeon).", "r²SCAN+rVV10 single point, 3 runs (22 atoms): from 9 s (96 k-points) to 23 s (80 k-points, spin-polarised, light settings) on 16 vCPUs, summing to 42 s.", "r²SCAN+rVV10 relaxation, 3 runs (22 atoms): from 20 s (36 k-points, 7 steps) to 31 s (150 k-points, 2 steps) on 16 vCPUs, summing to 74 s.", "r²SCAN+rVV10 single point, 11 runs: from 54 s (22 atoms, 4×4×4 k-mesh, light settings) to 11 min (44 atoms, 32 k-points, spin-polarised, light settings) on 4 vCPUs (Intel Xeon), summing to 45 min.", "r²SCAN+rVV10 single point, 3 runs (44 atoms, spin-polarised): from 71 s (75 k-points) to 2.0 min (32 k-points, light settings) on 16 vCPUs (Intel Xeon), summing to 5.2 min.", "r²SCAN+rVV10 relaxation (22 atoms, 150 k-points, spin-polarised, 5 steps): 4.6 min on 16 vCPUs (Intel Xeon).", "r²SCAN+rVV10 single point with band energies, 4 runs (22 atoms, 150 k-points, spin-polarised): from 2.1 min (bands at 51 k-points) to 4.2 min (bands at 21 k-points) on 16 vCPUs (Intel Xeon), summing to 14 min.", "Together these used 10 vCPU-hours."]}}